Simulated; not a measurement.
{"formula": "Mn6AlP4", "space_group": "P-6m2", "property": "magnetic moments under pressure", "method": {"name": "r²SCAN, from cells of slightly less and more volume with the shape and atoms relaxed, at 0 K", "program": "dft", "known_error": "In our tests of r²SCAN on three strongly magnetic metals, the net moment's fall with pressure was within 12% of the measured one in two of them, but three times too small in YFe₂, and in 29 crystals whose d ln m/d ln V was 1 or more, another meta-GGA found no magnetic order in half, and typically differed by a factor of two in the rest."}, "notes": ["r²SCAN can give V, Cr or Mn moments that are too large, or that the real metal lacks, and may then make it far too soft. In one test, on ten metals in which a third or more of the atoms were of those elements and had at least 1 μB, three bulk moduli were 24 to 43% below the measured ones, and the rest within 18%.", "The remaining notes are on the crystal's structure and ground state.", "A non-collinear magnetic order, of which none was calculated, may be lower.", "r²SCAN can give a metal moments that are too large, or that the real one lacks, and can choose the wrong order."], "caution": "The crystal's structure or ground state is in some doubt; see the notes after the results.", "structure": {"cell": {"a": 6.967, "c": 3.3}, "sites": [["Mn", "3j", 0.533, 0.467, 0], ["Mn", "3k", 0.1978, 0.8022, 0.5], ["Al", "1a", 0, 0, 0], ["P", "1c", "1/3", "2/3", 0], ["P", "3k", 0.8227, 0.1773, 0.5]], "relaxed_in": "r²SCAN", "starting_structure": "a calculated one from the Alexandria database"}, "values": {"log_moment_slope_with_log_volume": 1.55, "hydrostatic_bulk_modulus_GPa": 112}, "ground_state": {"method": "r²SCAN", "program": "dft", "energy_above_hull_meV_per_atom": 106, "magnetic_order": "antiferromagnetic", "kind_of_order_is_decided_in_this_method": false}, "notes_on_the_results": {"notes": ["With 2% less and more volume (steps of 0.02 in ln V), and the shape and atoms relaxed, in the same magnetic order, the pressure changes by +2.40 and −2.10 GPa, which is a bulk modulus of 112 GPa. Each 1% of volume changes a by 0.27% and c by 0.45%.", "The integral of the spin density's size, which is 1.56 μB per atom, changes by −3.11% when squeezed and by +3.08% when stretched, so d ln m/d ln V is 1.55.", "The remaining notes are on the crystal's structure and ground state.", "The magnetic order is undecided, since the lowest states are too close to rank with confidence.", "In its magnetic order, a distortion strains the crystal by up to 0.5% and shifts atoms by up to 0.03 Å, which is averaged out in the structure that is given."]}, "run_times": {"this_property": ["r²SCAN relaxation in a fixed cell, 6 runs (22 atoms, 330 k-points, spin-polarised): from 42 s (2 steps) to 2.1 min (5 steps) on 16 vCPUs (AMD EPYC), summing to 8.2 min."]}}